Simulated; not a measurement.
{"formula": "LaWON2", "space_group": "P2_1/c", "property": "band gap", "method": {"name": "HSE06, without phonons or spin–orbit coupling, but for the values that name the coupling", "program": "dft", "known_error": "In our tests HSE06 closed several narrow gaps, of up to 0.3 eV, and an optical one of 0.75 eV. A zero can also be false where the real crystal has a lower symmetry."}, "notes": ["The calculation keeps the crystal's symmetry, so it could miss a gap that needs orbitals or charges to order, or atoms to pair."], "structure": {"cell": {"a": 7.936, "b": 7.967, "c": 11.306, "beta": 134.6}, "sites": [["La", "4e", 0.015, 0.2398, 0.0057], ["La", "4e", 0.4847, 0.7428, 0.4929], ["W", "4e", 0.0227, 0.0007, 0.2642], ["W", "4e", 0.494, 0.5022, 0.2357], ["O", "4e", 0.2172, 0.5247, 0.5], ["O", "4e", 0.2955, 0.0171, 0.7955], ["N", "4e", -0.002, 0.7499, 0.231], ["N", "4e", 0.2228, 0.5193, 0.9999], ["N", "4e", 0.2794, 0.0133, 0.2793], ["N", "4e", 0.4903, 0.2488, 0.2275]], "relaxed_in": "r²SCAN", "starting_structure": "a calculated one from the Open Quantum Materials Database"}, "values": {"band_gap_eV": 0.0, "band_gap_with_spin_orbit_eV": 0.0}, "ground_state": {"method": "r²SCAN", "program": "dft", "energy_above_hull_meV_per_atom": 0, "band_gap_eV": 0.0, "band_gap_with_spin_orbit_eV": 0.0, "magnetic_order": "none"}, "notes_on_the_results": {"notes": ["When HSE06 is made self-consistent with spin–orbit coupling, there is still no gap."]}, "run_times": {"this_property": ["HSE06 single point with band energies (40 atoms, 36 k-points, bands at 9 k-points): 68 s on 32 vCPUs (AMD EPYC).", "HSE06 single point (40 atoms, 36 k-points): 39 s on 32 vCPUs (AMD EPYC).", "r²SCAN+SOC single point with band energies (40 atoms, 54 k-points, with a search for the band edges over many further k-points): 1.7 min on 16 vCPUs (AMD EPYC).", "HSE06+SOC single point with band energies (40 atoms, 36 k-points, bands at 3 k-points): 27 min on 8 vCPUs (AMD EPYC).", "Together these used 5.0 vCPU-hours."]}}